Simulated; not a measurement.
{"formula": "Ca3As2P", "space_group": "P-62m", "property": "Seebeck coefficient against doping and temperature", "of": {"carriers": "electrons"}, "method": {"name": "Boltzmann equation at a constant relaxation time, on r²SCAN's bands with spin–orbit coupling and without rVV10", "program": "The DFT code and BoltzTraP2 26.3.1", "known_error": "In our tests on six undoped semimetals at 300 K, it had the wrong sign in four, and missed the measured coefficients by 9 to 177 μV/K. In later tests with the DFT code on ScAs and WSi₂, whose bands overlap by over 1 eV, it had the right signs, and missed their small coefficients by up to 7 μV/K. In our tests on 18 doped crystals with gaps under 1 eV in r²SCAN, it missed 76 measured coefficients by 24 μV/K in the median, and nine in ten by under 100."}, "notes": ["BoltzTraP2 interpolated the bands from 295 k-points that symmetry leaves distinct, and misses further points near the edges by about 1 meV.", "The undoped values hang on the gap, and the coefficient above all on the assumption that electrons and holes have the same relaxation time.", "Each mass is that of one parabolic band with as many electrons and the same conductivity or Seebeck coefficient. Those are of the electrons alone, and count the undoped crystal's own among them.", "While one sign of carrier conducts, the coefficient depends on how the relaxation time changes with energy, and not on its length. The second set of values has scattering in proportion to the density of states, which in doped crystals missed measurements by more, nearly always falling short, and sometimes had the wrong sign.", "Doping only moves the Fermi level in the static crystal's bands, which is crude at 10²¹ per cm³. Phonon drag and polarons are left out, and whether the crystal can be so doped or so heated isn't calculated."], "caution": "Some of these results are doubtful; see the notes after them.", "structure": {"cell": {"a": 7.751, "c": 5.824}, "sites": [["Ca", "3f", 0.3063, 0, 0], ["Ca", "3g", 0.6519, 0, 0.5], ["As", "4h", "1/3", "2/3", 0.2181], ["P", "2e", 0, 0, 0.3051]], "relaxed_in": "r²SCAN+rVV10", "starting_structure": "a calculated one, made by putting other elements into a structure from the Materials Project or the Crystallography Open Database and relaxing it with the learned potential PET-OMat"}, "values": {"net_doping_per_cm3": [1e+18, 1e+19, 1e+20, 1e+21], "seebeck_coefficient_microvolt_per_K": {"300 K": [-236, -259, -119, -28], "600 K": [-174, -209, -188, -54], "900 K": [-155, -169, -202, -77]}, "seebeck_coefficient_with_scattering_by_density_of_states_microvolt_per_K": {"300 K": [-119, -182, -64, -18], "600 K": [-77, -109, -126, -38], "900 K": [-88, -97, -136, -53]}, "seebeck_coefficient_by_axis_microvolt_per_K": {"a": {"300 K": [183, -118, -84, -31], "600 K": [209, 186, -61, -38], "900 K": [218, 215, 121, -63]}, "c": {"300 K": [-305, -266, -120, -28], "600 K": [-249, -261, -192, -54], "900 K": [-226, -231, -218, -77]}}, "conductivity_over_relaxation_time_1e18_per_ohm_m_s": {"300 K": [0.51, 1.5, 14, 110], "600 K": [3.0, 3.5, 13, 110], "900 K": [7.3, 7.8, 15, 100]}, "conductivity_over_relaxation_time_by_axis_1e18_per_ohm_m_s": {"a": {"300 K": [0.11, 0.12, 0.7, 2.2], "600 K": [0.73, 0.61, 0.6, 2.0], "900 K": [1.7, 1.6, 1.0, 1.9]}, "c": {"300 K": [1.3, 4.4, 40, 320], "600 K": [7.4, 9.2, 39, 320], "900 K": [19, 20, 42, 310]}}, "undoped_seebeck_coefficient_microvolt_per_K": {"300 K": -193, "600 K": -169, "900 K": -154}, "undoped_seebeck_coefficient_with_scattering_by_density_of_states_microvolt_per_K": {"300 K": -76, "600 K": -73, "900 K": -86}, "undoped_seebeck_coefficient_by_axis_microvolt_per_K": {"a": {"300 K": 216, "600 K": 211, "900 K": 219}, "c": {"300 K": -285, "600 K": -247, "900 K": -225}}, "undoped_conductivity_over_relaxation_time_1e18_per_ohm_m_s": {"300 K": 0.45, "600 K": 2.9, "900 K": 7.3}, "undoped_conductivity_over_relaxation_time_by_axis_1e18_per_ohm_m_s": {"a": {"300 K": 0.12, "600 K": 0.74, "900 K": 1.8}, "c": {"300 K": 1.1, "600 K": 7.3, "900 K": 18}}, "undoped_carriers_of_each_sign_per_cm3": {"300 K": 2.2e+18, "600 K": 1.6e+19, "900 K": 4.3e+19}, "fermi_level_above_the_conduction_band_bottom_eV": {"300 K": [-0.04, -0.01, 0.09, 0.34], "600 K": [-0.06, -0.04, 0.06, 0.34], "900 K": [-0.07, -0.06, 0.02, 0.33]}, "conductivity_mass_in_electron_masses": {"300 K": [0.19, 0.19, 0.2, 0.26], "600 K": [0.21, 0.21, 0.22, 0.26], "900 K": [0.23, 0.23, 0.23, 0.27]}, "seebeck_mass_in_electron_masses": {"300 K": [0.81, 0.83, 0.96, 0.94], "600 K": [0.95, 0.95, 0.99, 0.91], "900 K": [0.97, 0.97, 0.98, 0.89]}, "highest_power_factor_over_relaxation_time_1e10_W_per_m_K2_s": {"300 K": 20, "600 K": 54, "900 K": 84}, "doping_at_that_power_factor_per_cm3": {"300 K": 2e+20, "600 K": 2e+20, "900 K": 3e+20}, "seebeck_coefficient_at_that_power_factor_microvolt_per_K": {"300 K": -94, "600 K": -138, "900 K": -144}, "with_a_coefficient_of_at_least_100_microvolt_per_K": {"highest_power_factor_over_relaxation_time_1e10_W_per_m_K2_s": {"300 K": 20}, "doping_at_that_power_factor_per_cm3": {"300 K": 1e+20}, "seebeck_coefficient_at_that_power_factor_microvolt_per_K": {"300 K": -100}}, "gap_of_these_bands_eV": 0.09}, "ground_state": {"method": "r²SCAN+rVV10", "program": "dft", "energy_above_hull_meV_per_atom": 0, "magnetic_order": "none"}, "notes_on_the_results": {"notes": ["The undoped crystal's own electrons and holes change the coefficient by 10 μV/K or more up to 10¹⁹ per cm³ at 300 K, up to 10¹⁹ at 600 K and up to 10²⁰ at 900 K, and the second set's often at heavier doping and lower temperature too. Those values hang on the gap, and on giving electrons and holes the same relaxation time. r²SCAN usually makes a gap too narrow. HSE06 gives these bands a gap of 0.37 eV.", "The bands have a gap of 0.09 eV, against a gap of 0.15 eV without spin–orbit coupling. A narrow gap or an overlap can change much with the method, and these results with it.", "Within 0.3 eV of their bottom, the conduction bands have minima at A (one valley) and at H (2 valleys, in one spin–orbit branch, 0.24 eV higher). Valleys with a barrier of under 15 meV between them count as one. Where the coupling parts the spins, a valley that is named for a point may lie beside it.", "The values without an axis are for grains of all orientations side by side. It can conduct under 5% as well in the plane of a and b as it does at best, so the coefficient there is of little use, and a few carriers of the other sign can set it.", "The highest power factor is sought among the dopings of 10¹⁷ to 10²¹ per cm³ that give the coefficient the carriers' own sign, and leave the Fermi level within 0.5 eV of the gap. At 300 K its coefficient is under 100 μV/K in size, so the carriers' own conduction of heat would leave a poor thermoelectric.", "The remaining notes are on the crystal's structure and ground state.", "In r²SCAN+rVV10, a gap as narrow as this crystal's is often half the real one, or less."]}, "run_times": {"this_property": ["r²SCAN single point, 2 runs (12 atoms): 12 s (36 k-points) and 19 s (175 k-points) on 4 vCPUs (AMD EPYC).", "r²SCAN single point with band energies (12 atoms, 96 k-points, bands at 65 k-points): 15 s on 16 vCPUs (AMD EPYC).", "r²SCAN single point with band energies (12 atoms, 96 k-points, bands at 22 k-points): 24 s on 4 vCPUs (AMD EPYC).", "r²SCAN+SOC single point with band energies, 4 runs (12 atoms, 80 k-points): from 22 s (bands at 20 k-points) to 98 s (bands at 94 k-points) on 16 vCPUs, summing to 3.8 min.", "BoltzTraP2, band interpolation and Boltzmann transport (12 atoms, 16 bands, 295 irreducible k-points): 13 s on 4 vCPUs (AMD EPYC).", "BoltzTraP2, band interpolation and search for valleys (12 atoms, 16 bands, 295 irreducible k-points): 9 s on 4 vCPUs (AMD EPYC).", "Together these used 70 vCPU-minutes."]}}